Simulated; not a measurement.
{"material": "PtSTe on HfSSe", "family": "stacked monolayers of transition-metal dichalcogenides", "design": {"first": "HfSSe", "second": "PtSTe"}, "what": "The band offsets of one monolayer on another. The barrier for an electron is the second sheet's conduction edge less the first's, and for a hole the first's valence edge less the second's. Where a sheet's two faces are of different elements, the one named last faces the other sheet. A polar sheet's free structure may be given either way up. No sheet's stability was tested. Structures are Cartesian, in Å.", "method": "Each free sheet is relaxed in r²SCAN+rVV10 within its structure type, after a rough relaxation in PBEsol. Its band edges against the vacuum are HSE06's, with r²SCAN's shift by spin–orbit coupling. A slightly strained common cell, relaxed in r²SCAN+rVV10, adds the dipole that joining makes. It stands for a twisted or incommensurate stack, on which the spacing and binding depend. The sheets' mixing of states and screening of each other are left out, as are excitons, and an alloy is one ordered cell. All is in VASP, without spin polarisation.", "check_against_measurements": {"summary": "Five measured barriers for electrons, all between dichalcogenides of Mo, W or Pt, were missed by 0.07 eV on average, and the difference between two that share a sheet by 0.13 eV, against 0.29 for predicting no change. Three are differences of excitons' energies that neglect their binding, so are probably too small (Baranowski 2017, Catanzaro 2023, Zhao 2024), one is converted from a valence offset (Li 2021, with Goryca 2019's gaps), and the only one from tunnelling spectra was missed by 0.26 eV (Zhang 2025). No polar sheet, no sheet of Zr, Hf or Pd, and no gap or binding energy was checked.", "properties": {"barrier for electrons": {"bar": "missed, with only five measured junctions and four independent changes, where it asks for six of each (their error in a change was 0.13 eV, against 0.29 for predicting none)", "least_change_taken_as_resolved": "0.3 eV"}}, "failed": {"barrier for holes": "an error in a change of 1.12 eV, against a bar of 0.35 and 1.07 for predicting no change, mostly through three doubtful measurements among nine"}}, "first": {"name": "HfSSe", "formula": "HfSeS", "structure_type": "octahedra, like CdI₂", "edges_against_the_facing_vacuum_eV": {"r2SCAN": {"valence": -6.143, "conduction": -4.984}, "HSE06": {"valence": -6.394, "conduction": -4.838}, "HSE06_with_spin_orbit_shift": {"valence": -6.246, "conduction": -4.835}}, "edges_in_this_cell's_zone": ["Γ", "M"], "gap_eV": 1.411, "least_direct_gap_eV": 2.289, "vacuum_rise_from_far_to_facing_side_eV": 0.069, "before_relaxing": {"symbols": ["S", "Hf", "Se"], "cell": [[3.6465, 0.0, 0.0], [-1.82325, 3.157962, 0.0], [0.0, 0.0, 17.129279]], "positions": [[-0.0, 2.105308, 7.0], [0.0, 0.0, 8.438812], [1.82325, 1.052654, 10.129279]]}, "relaxed": {"symbols": ["S", "Hf", "Se"], "cell": [[3.689182, 0.0, 0.0], [-1.844591, 3.194925, 0.0], [0.0, 0.0, 16.992775]], "positions": [[-0.0, 2.12995, 7.0], [-0.0, 0.0, 8.385896], [1.844591, 1.064975, 9.992775]]}}, "second": {"name": "PtSTe", "formula": "PtTeS", "structure_type": "octahedra, like CdI₂", "edges_against_the_facing_vacuum_eV": {"r2SCAN": {"valence": -4.989, "conduction": -3.911}, "HSE06": {"valence": -5.158, "conduction": -3.717}, "HSE06_with_spin_orbit_shift": {"valence": -4.976, "conduction": -3.746}}, "edges_in_this_cell's_zone": ["Γ", "K"], "gap_eV": 1.23, "least_direct_gap_eV": 1.786, "vacuum_rise_from_far_to_facing_side_eV": -1.621, "before_relaxing": {"symbols": ["S", "Pt", "Te"], "cell": [[3.4463, 0.0, 0.0], [-1.72315, 2.984583, 0.0], [0.0, 0.0, 17.243592]], "positions": [[-0.0, 1.989722, 7.0], [0.0, 0.0, 8.359818], [1.72315, 0.994861, 10.243592]]}, "relaxed": {"symbols": ["S", "Pt", "Te"], "cell": [[3.755893, 0.0, 0.0], [-1.877947, 3.252699, 0.0], [0.0, 0.0, 16.6527]], "positions": [[-0.0, 2.168466, 7.0], [-0.0, 0.0, 8.208981], [1.877947, 1.084233, 9.6527]]}}, "alignment": "type II, with electrons in HfSSe and holes in PtSTe, 0.32 eV apart", "barriers_from_first_into_second_eV": {"electron": 0.909, "hole": -1.09}, "stack": {"principal_strains": [[0.0091, 0.0091], [-0.0088, -0.0088]], "spacing_A": 3.664, "rigid_binding_meV_per_A2": 14.6, "rise_of_second_sheet_by_the_dipole_eV": -0.18, "before_relaxing": {"symbols": ["S", "Hf", "Se", "S", "Hf", "Se", "S", "Hf", "Se", "S", "Hf", "Se", "S", "Hf", "Se", "S", "Hf", "Se", "S", "Hf", "Se", "S", "Pt", "Te", "S", "Pt", "Te", "S", "Pt", "Te", "S", "Pt", "Te", "S", "Pt", "Te", "S", "Pt", "Te", "S", "Pt", "Te"], "cell": [[9.849303, 0.0, 0.0], [4.924652, 8.529748, 0.0], [0.0, 0.0, 23.074475]], "positions": [[9.849304, 5.686498, 7.0], [8.442261, 7.311212, 8.385896], [7.738739, 5.28032, 9.992775], [3.517609, 4.467963, 7.0], [11.959869, 6.092677, 8.385896], [11.256347, 4.061785, 9.992775], [7.035217, 3.249428, 7.0], [5.628174, 4.874141, 8.385896], [4.924652, 2.843249, 9.992775], [10.552825, 2.030892, 7.0], [9.145782, 3.655606, 8.385896], [8.44226, 1.624714, 9.992775], [4.22113, 0.812357, 7.0], [2.814087, 2.437071, 8.385896], [2.110565, 0.406178, 9.992775], [12.663391, 8.123569, 7.0], [6.331695, 1.218535, 8.385896], [10.552826, 7.717391, 9.992775], [6.331696, 6.905034, 7.0], [0.0, 0.0, 8.385896], [4.221131, 6.498855, 9.992775], [10.159304, 5.856499, 16.074475], [11.566347, 7.481212, 14.865494], [9.455782, 7.887391, 13.421775], [9.455782, 2.200893, 16.074475], [10.862825, 3.825606, 14.865494], [8.75226, 4.231785, 13.421775], [6.641695, 4.637963, 16.074475], [8.048739, 6.262677, 14.865494], [5.938173, 6.668856, 13.421775], [5.938173, 0.982357, 16.074475], [7.345217, 2.607071, 14.865494], [5.234651, 3.01325, 13.421775], [3.124087, 3.419428, 16.074475], [4.53113, 5.044141, 14.865494], [12.269868, 5.45032, 13.421775], [7.345217, 8.293569, 16.074475], [3.827608, 1.388535, 14.865494], [1.717043, 1.794714, 13.421775], [13.676912, 7.075034, 16.074475], [0.31, 0.17, 14.865494], [8.048738, 0.576179, 13.421775]]}, "relaxed": {"symbols": ["S", "Hf", "Se", "S", "Hf", "Se", "S", "Hf", "Se", "S", "Hf", "Se", "S", "Hf", "Se", "S", "Hf", "Se", "S", "Hf", "Se", "S", "Pt", "Te", "S", "Pt", "Te", "S", "Pt", "Te", "S", "Pt", "Te", "S", "Pt", "Te", "S", "Pt", "Te", "S", "Pt", "Te"], "cell": [[9.849303, 0.0, 0.0], [4.924652, 8.529748, 0.0], [0.0, 0.0, 23.320493]], "positions": [[9.849338, 5.686089, 7.003504], [8.441469, 7.312042, 8.368426], [7.736965, 5.282939, 9.967282], [3.516069, 4.467686, 7.000628], [11.960739, 6.092379, 8.367326], [11.254551, 4.060281, 9.969699], [7.034756, 3.251462, 7.000642], [5.629095, 4.874978, 8.368532], [4.9218, 2.841553, 9.95249], [10.55234, 2.030099, 7.000381], [9.145824, 3.654945, 8.367072], [8.443928, 1.628937, 9.963337], [4.221906, 0.811119, 7.000449], [2.813107, 2.437506, 8.367593], [2.111335, 0.402718, 9.967405], [12.66585, 8.122925, 7.000124], [6.331843, 1.217652, 8.367675], [10.557901, 7.716477, 9.963221], [6.331156, 6.906291, 7.0], [3e-06, -0.000457, 8.370018], [4.219823, 6.499379, 9.969268], [10.158179, 5.856168, 16.319625], [11.565156, 7.479996, 15.096717], [9.451993, 7.887044, 13.630158], [9.457731, 2.200615, 16.318591], [10.863561, 3.82668, 15.096531], [8.75629, 4.229851, 13.626218], [6.641926, 4.637486, 16.318711], [8.048309, 6.261438, 15.095642], [5.941057, 6.668844, 13.623723], [5.938317, 0.98237, 16.320493], [7.347519, 2.606615, 15.09698], [5.237094, 3.014794, 13.639038], [3.124308, 3.420009, 16.319607], [4.530575, 5.046748, 15.095489], [12.268698, 5.451379, 13.624686], [7.344514, 8.292681, 16.319346], [3.826285, 1.38828, 15.096925], [1.715314, 1.79955, 13.626539], [13.676155, 7.076561, 16.319694], [0.310246, 0.169536, 15.093679], [8.046086, 0.571311, 13.629611]]}}, "run_times": ["r²SCAN+rVV10 relaxation of a free sheet in VASP, on 9×9 k-points (3 atoms): 1,118 s on 16 vCPUs (AMD EPYC).", "r²SCAN and HSE06 bands of a free sheet in VASP, on 12×12 k-points, 2 runs (3 atoms): 122 to 145 s each on 16 vCPUs (AMD EPYC, Intel Xeon).", "r²SCAN bands of a free sheet with spin–orbit coupling in VASP, on 24×24 k-points, 2 runs (3 atoms): 206 to 318 s each on 16 vCPUs (Intel Xeon).", "r²SCAN+rVV10 relaxation of a free sheet in VASP, on 8×8 k-points (3 atoms): 341 s on 16 vCPUs (Intel Xeon).", "r²SCAN+rVV10 search for the stack's spacing in VASP, on 3×3 k-points (42 atoms): 1,592 s on 16 vCPUs (AMD EPYC).", "r²SCAN+rVV10 relaxation of the stack in VASP, on 3×3 k-points (42 atoms): 1,295 s on 16 vCPUs (AMD EPYC).", "r²SCAN+rVV10 energy and dipole of the stack in VASP, on 3×3 k-points (42 atoms): 550 s on 16 vCPUs (AMD EPYC).", "r²SCAN+rVV10 energy and dipole of the stack's lower sheet in VASP, on 3×3 k-points (21 atoms): 773 s on 16 vCPUs (AMD EPYC).", "r²SCAN+rVV10 energy and dipole of the stack's upper sheet in VASP, on 3×3 k-points (21 atoms): 321 s on 16 vCPUs (AMD EPYC)."]}